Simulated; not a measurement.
{"formula": "Ag2Cu2AsO6", "space_group": "C2/m", "property": "orbital make-up of the electronic states", "method": {"name": "r²SCAN+U (U = 3 eV on Cu), with Löwdin's projections of the states", "program": "our DFT code", "known_error": "In our tests on eleven compounds of Cr to Ni, VASP's U, which acts on other orbitals than our DFT code's, gave the d states 1 to 9 points more of the valence edge, in one made the lowest empty state another band's, and moved the d states' centre up by up to 0.4 eV and the anion's p down by up to 0.6 in the five where those were compared, while another choice of orbitals often changes a share by 10 to 60% of itself."}, "notes": ["Our DFT code projects the states on free atoms' orbitals, made orthogonal by Löwdin's method, and our own script averages over energy, so counts and shares are approximate.", "A shell's centre is the mean energy of the middle 80% of its filled states, over all its element's atoms, and its marks are the means around their 10% and 90% points. Its count includes its share of the bonds, so a formally empty shell has one too.", "What a shell has below the lowest energy that is counted, as in the 2s bands of N, O and F, is left out, so its count can be short.", "Energies are from the Fermi level, and states are counted down to −12 eV, or −17 for As 4s. A shell may have gaps between its marks, so its centre is a mean and needn't be a level. Weight in a distant band can pull a mark far out, and the centre too.", "The U lowers the filled states of the shell that it acts on and raises the empty ones, so these figures depend on its size.", "Densities of states are of both spins, and are converged to about 5%, except beside narrow peaks and in dips. Those at the Fermi level are averaged over about 0.1 eV, so beside a steep edge they take in its tail.", "The rest of the states lies in shells that aren't named, such as most elements' outer s, or in no orbital, as between the atoms. Most metals' empty p shells aren't projected on, so their neighbours' counts and shares take in part of that weight.", "The remaining notes are on the crystal's structure and ground state.", "r²SCAN+U can choose the wrong magnetic order, or give one to a crystal that really has none."], "caution": "The crystal's structure or ground state is in some doubt; see the notes after the results.", "values": {"filled_shells": {"Ag 4d": {"electrons_per_atom": 9.7, "centre_eV": -2.85, "lower_mark_eV": -4.6, "upper_mark_eV": -1.4}, "Cu 3d": {"electrons_per_atom": 9.2, "centre_eV": -3.82, "lower_mark_eV": -6.0, "upper_mark_eV": -1.7}, "As 4s": {"electrons_per_atom": 0.7, "centre_eV": -10.05, "lower_mark_eV": -10.3, "upper_mark_eV": -7.1}, "As 4p": {"electrons_per_atom": 1.1, "centre_eV": -6.19, "lower_mark_eV": -7.1, "upper_mark_eV": -2.8}, "O 2p": {"electrons_per_atom": 5.0, "centre_eV": -3.73, "lower_mark_eV": -6.8, "upper_mark_eV": -1.0}}, "states_at_the_fermi_level_per_eV_per_atom": 0.41, "mean_states_per_eV_per_atom_in_ranges_from_the_fermi_level": {"−1.5 to 0 eV": 0.52, "−0.3 to 0 eV": 0.38, "0 to 0.3 eV": 0.29, "0 to 1.5 eV": 0.06}, "shares_at_the_fermi_level_percent": {"O 2p": 55, "Ag 4d": 25, "Cu 3d": 13, "the rest": 7}, "states_at_the_fermi_level_per_eV_per_atom_of_its_element": {"Ag 4d": 0.56, "Cu 3d": 0.29, "As 4s": 0.002, "As 4p": 0.01, "O 2p": 0.41}}, "structure": {"cell": {"a": 5.343, "b": 8.609, "c": 5.858, "beta": 100.51}, "sites": [["Ag", "4g", 0, 0.1645, 0], ["Cu", "4h", 0, 0.3339, 0.5], ["As", "2c", 0, 0, 0.5], ["O", "4i", 0.2736, 0, 0.3449], ["O", "8j", 0.1575, 0.1567, 0.6893]], "relaxed_in": "r²SCAN+U (U = 3 eV on Cu)", "starting_structure": "a calculated one from the Alexandria database"}, "ground_state": {"method": "r²SCAN+U", "program": "our DFT code", "energy_above_hull_meV_per_atom": 59, "magnetic_order": "antiferromagnetic"}, "notes_on_the_results": {"notes": ["Within 1.5 eV of the Fermi level the density of states, per eV and atom and averaged over about 0.1 eV, is highest (0.89) at the lower end of that range. Unaveraged, it is under 0.002, as in a gap or a very light band, from about +0.33 to +1.53 eV.", "The remaining notes are on the crystal's structure and ground state.", "The electrons with a U may settle in several states, and this is the lowest that a search found in this cell.", "The ground state's Fermi level lies about 0.3 eV below a gap of about 1.2 eV, with 2 holes between them for every 22 atoms.", "The crystal comes out as a metal with its U, which suits insulators: a U favours moments, and an order of charges or orbitals that would open a gap can be missed."]}, "run_times": {"this_property": ["Our DFT code, r²SCAN+U single point with density of states (22 atoms, 168 k-points, 1,248-point k-mesh for the density of states, spin-polarised): 2.2 min on 16 vCPUs (AMD EPYC)."]}}